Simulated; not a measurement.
{"series": "Wet etching by H₃PO₄, with 3 further water molecules: Si–CH₃, with OH or F on the centre", "what_changes": "the number of F groups on the centre", "about": "These values are gathered from the members' own records, and the series may have further members that aren't given here. A pair of members is compared in the methods that have both. The methods disagree on it if two put it in opposite orders, each by more than any stated margin, and it's otherwise too close to tell if one is within that margin. Signs are counted likewise. A percentage is null where the mean size is within the margin. Agreement between methods doesn't show that they're right.", "quantities": [{"quantity": "the free-energy barrier at 25 °C, in kJ/mol, as the largest rise from the separate reactants, their complex or an intermediate", "methods_and_checks": ["Each cluster is a free molecule, whose name gives the bond that breaks after a dash, or as atoms 1 and 2 of its SMILES, and one step's rate isn't a film's etch rate. The functionals' values are def2-TZVPD single points by PySCF 2.15.1, in SMD water unless another continuum is named, on B3LYP-D4's structures, which a learned potential proposed, and with B3LYP-D4's vibrations. Any CCSD(T) is Psi4 1.11's DLPNO, with MP2's correction to the basis limit and ωB97M-V's solvation. The separate reactants are the cluster alone, and the etchant with its waters, each at 1 mol/L but for water, which is pure. Every method's barrier is along the path whose top is the lowest found by ωB97M-V, though it may start from a minimum beside that path, and every method's highest free energy is on that same path, which needn't be the lowest by the other methods. These calculations missed their check against measurements. ωB97M-V's barriers are 13 kJ/mol (17%) off on average for molecules in water, and order 49 of 53 clearly different pairs rightly, but its differences are about as far off as the measured ones are large. Against films' etch rates it's 27 kJ/mol (30%) off for Si, Ge and their compounds, and 44 (54%) too low for metals' oxides. It orders only 24 of 35 clear pairs of films rightly, and wrongly makes nitride faster than silica in dilute HF, and Ge slower than Si in H₂O₂."], "members": [{"member": "Si(OH)₃–CH₃", "note": "Dissociative.", "ωB97M-V": 173.2, "PBE0-D3(BJ)": 158.8, "r²SCAN-D4": 148.5, "LC-ωPBE-D3(BJ)": 171.1, "ωB97M-V in C-PCM": 172.9}, {"member": "Si(OH)₂F–CH₃", "note": "Associative.", "ωB97M-V": 170.1, "PBE0-D3(BJ)": 159.0, "r²SCAN-D4": 148.3, "LC-ωPBE-D3(BJ)": 164.7, "ωB97M-V in C-PCM": 166.8}, {"member": "Si(OH)F₂–CH₃", "note": "Associative.", "ωB97M-V": 166.0, "PBE0-D3(BJ)": 159.8, "r²SCAN-D4": 145.2, "LC-ωPBE-D3(BJ)": 164.3, "ωB97M-V in C-PCM": 169.0}, {"member": "SiF₃–CH₃", "note": "Associative.", "ωB97M-V": 161.1, "PBE0-D3(BJ)": 154.4, "r²SCAN-D4": 140.4, "LC-ωPBE-D3(BJ)": 158.5, "ωB97M-V in C-PCM": 162.8}], "agreement": {"margin": 4.0, "all methods": {"on_each_member's_sign": {"agree": 4, "disagree": 0}, "on_each_pair's_order": {"agree": 2, "disagree": 0, "too_close_to_tell": 4}}, "PBE0-D3(BJ) against ωB97M-V": {"on_each_member's_sign": {"agree": 4, "disagree": 0}, "on_each_pair's_order": {"agree": 3, "disagree": 0, "too_close_to_tell": 3}, "mean_difference": -9.6, "mean_absolute_difference_as_percent_of_the_mean_size": 5.7, "mean_absolute_difference_in_changes_between_members_as_percent_of_their_mean_size": 71.8}, "r²SCAN-D4 against ωB97M-V": {"on_each_member's_sign": {"agree": 4, "disagree": 0}, "on_each_pair's_order": {"agree": 3, "disagree": 0, "too_close_to_tell": 3}, "mean_difference": -22.0, "mean_absolute_difference_as_percent_of_the_mean_size": 13.1, "mean_absolute_difference_in_changes_between_members_as_percent_of_their_mean_size": 32.2}, "LC-ωPBE-D3(BJ) against ωB97M-V": {"on_each_member's_sign": {"agree": 4, "disagree": 0}, "on_each_pair's_order": {"agree": 4, "disagree": 0, "too_close_to_tell": 2}, "mean_difference": -2.95, "mean_absolute_difference_as_percent_of_the_mean_size": 1.8, "mean_absolute_difference_in_changes_between_members_as_percent_of_their_mean_size": 28.7}, "ωB97M-V in C-PCM against ωB97M-V": {"on_each_member's_sign": {"agree": 4, "disagree": 0}, "on_each_pair's_order": {"agree": 2, "disagree": 0, "too_close_to_tell": 4}, "mean_difference": 0.275, "mean_absolute_difference_as_percent_of_the_mean_size": 1.2, "mean_absolute_difference_in_changes_between_members_as_percent_of_their_mean_size": 51.7}}}, {"quantity": "the path's highest free energy above the separate reactants at 25 °C, in kJ/mol", "methods_and_checks": ["Each cluster is a free molecule, whose name gives the bond that breaks after a dash, or as atoms 1 and 2 of its SMILES, and one step's rate isn't a film's etch rate. The functionals' values are def2-TZVPD single points by PySCF 2.15.1, in SMD water unless another continuum is named, on B3LYP-D4's structures, which a learned potential proposed, and with B3LYP-D4's vibrations. Any CCSD(T) is Psi4 1.11's DLPNO, with MP2's correction to the basis limit and ωB97M-V's solvation. The separate reactants are the cluster alone, and the etchant with its waters, each at 1 mol/L but for water, which is pure. Every method's barrier is along the path whose top is the lowest found by ωB97M-V, though it may start from a minimum beside that path, and every method's highest free energy is on that same path, which needn't be the lowest by the other methods. These calculations missed their check against measurements. ωB97M-V's barriers are 13 kJ/mol (17%) off on average for molecules in water, and order 49 of 53 clearly different pairs rightly, but its differences are about as far off as the measured ones are large. Against films' etch rates it's 27 kJ/mol (30%) off for Si, Ge and their compounds, and 44 (54%) too low for metals' oxides. It orders only 24 of 35 clear pairs of films rightly, and wrongly makes nitride faster than silica in dilute HF, and Ge slower than Si in H₂O₂."], "members": [{"member": "Si(OH)₃–CH₃", "ωB97M-V": 173.2, "PBE0-D3(BJ)": 158.8, "r²SCAN-D4": 148.5, "LC-ωPBE-D3(BJ)": 171.1, "ωB97M-V in C-PCM": 172.9}, {"member": "Si(OH)₂F–CH₃", "ωB97M-V": 170.1, "PBE0-D3(BJ)": 159.0, "r²SCAN-D4": 148.3, "LC-ωPBE-D3(BJ)": 164.7, "ωB97M-V in C-PCM": 166.8}, {"member": "Si(OH)F₂–CH₃", "ωB97M-V": 166.0, "PBE0-D3(BJ)": 159.8, "r²SCAN-D4": 145.2, "LC-ωPBE-D3(BJ)": 164.3, "ωB97M-V in C-PCM": 169.0}, {"member": "SiF₃–CH₃", "ωB97M-V": 161.1, "PBE0-D3(BJ)": 154.4, "r²SCAN-D4": 140.4, "LC-ωPBE-D3(BJ)": 158.5, "ωB97M-V in C-PCM": 162.8}], "agreement": {"margin": 4.0, "all methods": {"on_each_member's_sign": {"agree": 4, "disagree": 0}, "on_each_pair's_order": {"agree": 2, "disagree": 0, "too_close_to_tell": 4}}, "PBE0-D3(BJ) against ωB97M-V": {"on_each_member's_sign": {"agree": 4, "disagree": 0}, "on_each_pair's_order": {"agree": 3, "disagree": 0, "too_close_to_tell": 3}, "mean_difference": -9.6, "mean_absolute_difference_as_percent_of_the_mean_size": 5.7, "mean_absolute_difference_in_changes_between_members_as_percent_of_their_mean_size": 71.8}, "r²SCAN-D4 against ωB97M-V": {"on_each_member's_sign": {"agree": 4, "disagree": 0}, "on_each_pair's_order": {"agree": 3, "disagree": 0, "too_close_to_tell": 3}, "mean_difference": -22.0, "mean_absolute_difference_as_percent_of_the_mean_size": 13.1, "mean_absolute_difference_in_changes_between_members_as_percent_of_their_mean_size": 32.2}, "LC-ωPBE-D3(BJ) against ωB97M-V": {"on_each_member's_sign": {"agree": 4, "disagree": 0}, "on_each_pair's_order": {"agree": 4, "disagree": 0, "too_close_to_tell": 2}, "mean_difference": -2.95, "mean_absolute_difference_as_percent_of_the_mean_size": 1.8, "mean_absolute_difference_in_changes_between_members_as_percent_of_their_mean_size": 28.7}, "ωB97M-V in C-PCM against ωB97M-V": {"on_each_member's_sign": {"agree": 4, "disagree": 0}, "on_each_pair's_order": {"agree": 2, "disagree": 0, "too_close_to_tell": 4}, "mean_difference": 0.275, "mean_absolute_difference_as_percent_of_the_mean_size": 1.2, "mean_absolute_difference_in_changes_between_members_as_percent_of_their_mean_size": 51.7}}}, {"quantity": "the free energy of the whole reaction with the neutral reagent, between separate molecules with no explicit water at 25 °C, in kJ/mol", "methods_and_checks": ["Each cluster is a free molecule, whose name gives the bond that breaks after a dash, or as atoms 1 and 2 of its SMILES, and one step's rate isn't a film's etch rate. The functionals' values are def2-TZVPD single points by PySCF 2.15.1, in SMD water unless another continuum is named, on B3LYP-D4's structures, which a learned potential proposed, and with B3LYP-D4's vibrations. Any CCSD(T) is Psi4 1.11's DLPNO, with MP2's correction to the basis limit and ωB97M-V's solvation. The separate reactants are the cluster alone, and the etchant with its waters, each at 1 mol/L but for water, which is pure.", "Against eight measured equilibria, ωB97M-V's net reactions are 28 kJ/mol (109%) too favourable for the four in which HF replaces a borate's OH, and 6 (47%) off on average for the rest."], "members": [{"member": "Si(OH)₃–CH₃", "ωB97M-V": -91.8, "PBE0-D3(BJ)": -86.7, "r²SCAN-D4": -95.3, "LC-ωPBE-D3(BJ)": -88.9, "CCSD(T)": -94.4, "ωB97M-V in C-PCM": -102.0}, {"member": "Si(OH)₂F–CH₃", "ωB97M-V": -80.4, "PBE0-D3(BJ)": -75.7, "r²SCAN-D4": -84.6, "LC-ωPBE-D3(BJ)": -77.6, "CCSD(T)": -84.2, "ωB97M-V in C-PCM": -88.0}, {"member": "Si(OH)F₂–CH₃", "ωB97M-V": -66.2, "PBE0-D3(BJ)": -61.8, "r²SCAN-D4": -71.0, "LC-ωPBE-D3(BJ)": -63.1, "CCSD(T)": -71.4, "ωB97M-V in C-PCM": -74.2}, {"member": "SiF₃–CH₃", "ωB97M-V": -56.9, "PBE0-D3(BJ)": -52.2, "r²SCAN-D4": -61.7, "LC-ωPBE-D3(BJ)": -53.2, "CCSD(T)": -62.4, "ωB97M-V in C-PCM": -65.6}], "agreement": {"margin": 4.0, "all methods": {"on_each_member's_sign": {"agree": 4, "disagree": 0}, "on_each_pair's_order": {"agree": 6, "disagree": 0}}, "PBE0-D3(BJ) against ωB97M-V": {"on_each_member's_sign": {"agree": 4, "disagree": 0}, "on_each_pair's_order": {"agree": 6, "disagree": 0}, "mean_difference": 4.72, "mean_absolute_difference_as_percent_of_the_mean_size": 6.4, "mean_absolute_difference_in_changes_between_members_as_percent_of_their_mean_size": 1.8}, "r²SCAN-D4 against ωB97M-V": {"on_each_member's_sign": {"agree": 4, "disagree": 0}, "on_each_pair's_order": {"agree": 6, "disagree": 0}, "mean_difference": -4.32, "mean_absolute_difference_as_percent_of_the_mean_size": 5.9, "mean_absolute_difference_in_changes_between_members_as_percent_of_their_mean_size": 3.8}, "LC-ωPBE-D3(BJ) against ωB97M-V": {"on_each_member's_sign": {"agree": 4, "disagree": 0}, "on_each_pair's_order": {"agree": 6, "disagree": 0}, "mean_difference": 3.12, "mean_absolute_difference_as_percent_of_the_mean_size": 4.2, "mean_absolute_difference_in_changes_between_members_as_percent_of_their_mean_size": 2.4}, "CCSD(T) against ωB97M-V": {"on_each_member's_sign": {"agree": 4, "disagree": 0}, "on_each_pair's_order": {"agree": 6, "disagree": 0}, "mean_difference": -4.28, "mean_absolute_difference_as_percent_of_the_mean_size": 5.8, "mean_absolute_difference_in_changes_between_members_as_percent_of_their_mean_size": 8.5}, "ωB97M-V in C-PCM against ωB97M-V": {"on_each_member's_sign": {"agree": 4, "disagree": 0}, "on_each_pair's_order": {"agree": 6, "disagree": 0}, "mean_difference": -8.62, "mean_absolute_difference_as_percent_of_the_mean_size": 11.7, "mean_absolute_difference_in_changes_between_members_as_percent_of_their_mean_size": 7.1}}}]}